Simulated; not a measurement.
{"formula": "Cr3Nb5Se20", "space_group": "Pm", "property": "relaxed structure and formation energy", "method": {"name": "r²SCAN+rVV10", "program": "dft", "known_error": "On layered crystals in our tests, it missed measured formation enthalpies by 0.08 eV per atom and volumes by 1.9% on average. Its competing phases and elements may have used any of our builds. Put on one zero, their energies agreed within 0.13 meV per atom in nine of ten, but about one magnetic run in fifty ended in another state."}, "notes": ["The hull is built from a list of measured and predicted phases of these elements, in the same method. Most of those were relaxed by a learned potential and then loosely by DFT, which in a few left the potential's cell as it was.", "In our tests the cohesive energies of 22 transition metals missed by 0.4 eV per atom on average, and a compound carries its elements' errors in proportion.", "The states at the Fermi level are averaged over about 0.1 eV.", "A label such as Cr1 counts that element's sites, in the structure's order.", "The formation energy is relative to antiferromagnetic bcc Cr, bcc Nb and trigonal Se.", "Our list of phases has no other structure of this formula, so none was compared.", "Without a U, r²SCAN+rVV10 can turn an insulating sulfide or selenide with moments into a metal, as r²SCAN did GaV₄S₈ in our tests, though most such metals had no gap in HSE06 either.", "r²SCAN+rVV10 can give a metal moments that are too large, or that the real one lacks, and can choose the wrong order."], "caution": "Some of these results are doubtful; see the notes after them.", "values": {"formation_energy_eV_per_atom": -0.787, "energy_above_hull_meV_per_atom": 11, "cohesive_energy_eV_per_atom": 4.33, "band_gap_eV": 0.0, "states_at_fermi_level_per_eV_per_atom": 0.2, "unenhanced_sommerfeld_coefficient_mJ_per_K2_per_mol_of_atoms": 0.48, "density_g_per_cm3": 5.93, "volume_Å3_per_atom": 22.0, "magnetic_order": "ferromagnetic", "kind_of_order_is_decided_in_this_method": false, "net_moment_μB_per_formula_unit": 8.87, "dimensions_of_bonding": 2, "is_polar": true, "nearest_neighbours_Å": {"Se–Se": 2.35, "Nb–Se": 2.43, "Cr–Se": 2.48}, "neighbours": {"Cr1, Cr2 and Cr3": "6 Se at 2.48 to 2.59 Å [CrSe₆ octahedron, angles 82 to 98°]", "Nb1, Nb2, Nb3 and Nb5": "8 Se at 2.64 to 2.80 Å", "Nb4": "6 Se at 2.43 to 2.79 Å [NbSe₆ octahedron, uneven bonds, angles 77 to 99°]", "Se1": "1 Cr at 2.54 Å and 2 Nb at 2.59 Å", "Se2, Se3, Se6, Se7, Se13, Se17 and Se18": "1 Se at 2.35 to 2.36 Å and 2 Nb at 2.66 to 2.68 Å", "Se4": "3 Nb (2 at 2.61 and 1 at 2.77 Å)", "Se5, Se9 and Se19": "1 Cr at 2.51 to 2.53 Å and 3 Nb at 2.64 to 2.80 Å", "Se8 and Se16": "3 Cr at 2.49 to 2.51 Å", "Se10 and Se20": "2 Cr at 2.48 to 2.53 Å and 1 Nb at 2.73 to 2.75 Å", "Se11": "1 Nb at 2.43 Å and 2 Cr at 2.59 Å", "Se12": "2 Se at 2.36 and 3.00 Å and 2 Nb at 2.67 Å", "Se14": "2 Cr at 2.53 Å, 1 Nb at 2.73 Å and 1 Se at 3.00 Å", "Se15": "4 Nb (2 at 2.65, 1 at 2.78 and 1 at 2.79 Å)"}, "shortest_distances_of_other_pairs_Å": {"Cr–Nb": 3.34, "Cr–Cr": 3.53, "Nb–Nb": 3.53}, "lowest_mixture_of_other_formulas": [{"formula": "NbSe3", "space_group": "P2_1/m", "share_of_atoms": 0.571, "formation_energy_eV_per_atom": -0.801, "structure_is_from": "the Materials Project"}, {"formula": "CrNbSe5", "space_group": "P2_1/m", "share_of_atoms": 0.25, "formation_energy_eV_per_atom": -0.767, "structure_is_from": "the Materials Project"}, {"formula": "Cr2Se3", "space_group": "R-3", "share_of_atoms": 0.179, "formation_energy_eV_per_atom": -0.834, "structure_is_from": "the Materials Project"}], "energy_above_that_mixture_meV_per_atom": 11}, "structure": {"cell": {"a": 9.266, "b": 3.529, "c": 18.837, "beta": 90.51}, "sites": [["Cr", "1a", 0, 0, 0], ["Cr", "1a", 0.4847, 0, 0.5072], ["Cr", "1b", 0.7496, 0.5, 0.6086], ["Nb", "1a", 0.0463, 0, 0.7324], ["Nb", "1a", 0.5203, 0, 0.2472], ["Nb", "1b", 0.1919, 0.5, 0.3798], ["Nb", "1b", 0.2293, 0.5, 0.1006], ["Nb", "1b", 0.7223, 0.5, 0.8705], ["Se", "1a", 0.0371, 0, 0.1336], ["Se", "1a", 0.0252, 0, 0.3125], ["Se", "1a", 0.0115, 0, 0.4377], ["Se", "1a", 0.4373, 0, 0.1057], ["Se", "1a", 0.4033, 0, 0.3793], ["Se", "1a", 0.5498, 0, 0.8045], ["Se", "1a", 0.5444, 0, 0.9293], ["Se", "1a", 0.5641, 0, 0.6338], ["Se", "1a", 0.9345, 0, 0.8702], ["Se", "1a", 0.9433, 0, 0.5964], ["Se", "1b", 0.1966, 0.5, 0.9725], ["Se", "1b", 0.2241, 0.5, 0.6728], ["Se", "1b", 0.216, 0.5, 0.7981], ["Se", "1b", 0.2901, 0.5, 0.5169], ["Se", "1b", 0.3068, 0.5, 0.244], ["Se", "1b", 0.6698, 0.5, 0.4822], ["Se", "1b", 0.7, 0.5, 0.1895], ["Se", "1b", 0.6902, 0.5, 0.3144], ["Se", "1b", 0.8346, 0.5, 0.7363], ["Se", "1b", 0.8125, 0.5, 0.0101]], "relaxed_in": "r²SCAN+rVV10", "before_relaxation": {"source": "a calculated one from the Materials Project", "space_group": "Pm", "cell": {"a": 9.566, "b": 3.536, "c": 19.055, "beta": 91.58}, "sites": [["Cr", "1a", 0, 0, 0], ["Cr", "1a", 0.4906, 0, 0.4984], ["Cr", "1b", 0.7261, 0.5, 0.6069], ["Nb", "1a", 0.0133, 0, 0.7334], ["Nb", "1a", 0.5141, 0, 0.2354], ["Nb", "1b", 0.2044, 0.5, 0.372], ["Nb", "1b", 0.2055, 0.5, 0.095], ["Nb", "1b", 0.7057, 0.5, 0.8715], ["Se", "1a", 0.0236, 0, 0.1319], ["Se", "1a", 0.0333, 0, 0.308], ["Se", "1a", 0.0345, 0, 0.4327], ["Se", "1a", 0.4124, 0, 0.0983], ["Se", "1a", 0.4118, 0, 0.3698], ["Se", "1a", 0.5332, 0, 0.8075], ["Se", "1a", 0.5357, 0, 0.9321], ["Se", "1a", 0.5444, 0, 0.6263], ["Se", "1a", 0.9128, 0, 0.8712], ["Se", "1a", 0.9141, 0, 0.5973], ["Se", "1b", 0.1735, 0.5, 0.9655], ["Se", "1b", 0.1815, 0.5, 0.6718], ["Se", "1b", 0.1863, 0.5, 0.7965], ["Se", "1b", 0.3026, 0.5, 0.508], ["Se", "1b", 0.3056, 0.5, 0.2355], ["Se", "1b", 0.6719, 0.5, 0.479], ["Se", "1b", 0.6858, 0.5, 0.1751], ["Se", "1b", 0.6867, 0.5, 0.2993], ["Se", "1b", 0.8061, 0.5, 0.7364], ["Se", "1b", 0.8131, 0.5, 0.0074]]}}, "notes_on_the_results": {"notes": ["DFT reaches this structure both by itself and after a learned potential has taken the relaxation's first steps. No distortion of lower symmetry was looked for, except any that an order of spins or orbitals brings, so the crystal may be unstable against one.", "Another state ties with parallel spins, which are shown by convention.", "Through its 6 Se, Cr1 shares edges with 2 Cr and 4 Nb, and a corner with 1 Nb. Through their 6 Se, Cr2 and Cr3 each share edges with 4 Cr and 2 Nb, and a corner with 1 Nb. Through its 6 to 8 Se, each Nb shares faces with 0 to 2 Nb, edges with 0 to 2 Cr and 2 to 4 Nb, and corners with 0 to 1 Cr and 0 to 1 Nb.", "The strongest bonds, judged by their lengths, form layers, and the shortest contact between those is Se–Se at 3.00 Å.", "The magnetic order is undecided, since the lowest states are too close to rank with confidence."]}, "run_times": {"relaxation_and_ground_state": ["The learned potential PET-OMat, first guess at the structure, which DFT may not use (28 atoms): 14 s on 4 vCPUs (AMD EPYC).", "r²SCAN+rVV10 single point, 9 runs (28 atoms): from 65 s (90 k-points, light settings) to 4.4 min (90 k-points, spin-polarised, light settings) on 4 vCPUs, summing to 22 min.", "r²SCAN+rVV10 single point, 6 runs (56 atoms, 48 k-points, spin-polarised, light settings): 1.8 to 2.9 min each on 16 vCPUs (AMD EPYC), summing to 13 min.", "r²SCAN+rVV10 single point, 8 runs (56 atoms, 48 k-points, spin-polarised, light settings): 6 to 7 s each on one H100 GPU, summing to 54 s.", "r²SCAN+rVV10 single point (112 atoms, 24 k-points, spin-polarised, light settings): 8.8 min on 32 vCPUs (AMD EPYC).", "r²SCAN+rVV10 relaxation, 5 runs (spin-polarised): from 10 s (28 atoms, 56 k-points, 6 steps) to 17 s (56 atoms, 72 k-points, 6 steps) on one H100 GPU, summing to 65 s.", "r²SCAN+rVV10 relaxation, 2 runs (28 atoms, spin-polarised): 4.7 min (24 k-points, 9 steps) and 6.9 min (144 k-points, 6 steps) on 16 vCPUs (Intel Xeon).", "r²SCAN+rVV10 single point, with its SCF unconverged (28 atoms, 16 k-points, spin-polarised): 15 min on 4 vCPUs (Intel Xeon 6975P-C).", "r²SCAN+rVV10 single point (28 atoms, 16 k-points, spin-polarised): 6.5 min on 16 vCPUs (AMD EPYC).", "r²SCAN+rVV10 single point with band energies (28 atoms, 144 k-points, bands at 140 k-points, spin-polarised): 11 s on one H100 GPU.", "Together these used 16 vCPU-hours and 2.2 min of an H100."]}}